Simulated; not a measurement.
{"formula": "Ba", "space_group": "Im-3m", "property": "the elastic constants, and the bulk, shear and Young's moduli", "method": {"name": "small strains, starting from the crystal as relaxed in RPBE", "program": "our DFT code", "run_in": "RPBE", "as_run": ["Our DFT code strained the relaxed crystal, in RPBE."], "in_general": "The cell is strained slightly along each independent direction, its atoms are relaxed, and the elastic constants are read from the stresses, in the ground state's own method and magnetic order. The moduli are Hill's means for a dense polycrystal at 0 K. They say how a perfect crystal gives at first, and nothing of when it yields or breaks. Our DFT code, VASP or ABINIT gives the forces and stresses, and our own scripts fit the constants to them. Outside our DFT code they also relax the atoms, and they correct VASP's stress for its cutoff."}, "notes": ["Our DFT code strained the relaxed crystal, in RPBE."], "caution": "Some of these results are doubtful; see the notes after them.", "structure": {"cell": {"a": 5.153}, "sites": [["Ba", "2a", 0, 0, 0]], "relaxed_in": "RPBE", "starting_structure": "a measured one from the Crystallography Open Database"}, "values": {"bulk_modulus_in_GPa": 8, "shear_modulus_in_GPa": 5, "Young's_modulus_in_GPa": 13}, "notes_on_the_results": {"notes": ["Elastic constants in GPa (atoms relaxed under strains of about 2%): C₁₁ = 10.6, C₁₂ = 6.6, C₄₄ = 9.4.", "A polycrystal, by Hill's mean: bulk modulus 7.9 GPa, shear modulus 5.1 GPa, Young's modulus 12.7 GPa, Poisson's ratio 0.23. The crystal is so anisotropic that the mean is only a rough guide, since Reuss's and Voigt's bounds put the shear modulus between 3.8 and 6.5 GPa."]}, "run_times": {"this_calculation": ["Our DFT code, RPBE relaxation in a fixed cell for the elastic constants, 2 runs (1 atom, 18×18×18 k-mesh, 1 step): 20 s each on 4 vCPUs (Intel Xeon)."]}}